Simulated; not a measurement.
{"formula": "Ba2AlSbSe5", "space_group": "Cmc2_1", "property": "Mössbauer parameters", "of": {"nucleus": "121Sb"}, "method": {"name": "r²SCAN+rVV10", "program": "dft", "known_error": "In our tests its isomer shifts missed 16 measured ones by 0.5 mm/s on average, and its quadrupole couplings missed 83 measured ones of various elements, three of them Sb's, by 10% in the median."}, "notes": ["The parameters are for atoms at rest. Velocities are for the γ ray of 37.13 keV. The coupling is eQVzz, for the ground level's tabulated quadrupole moment Q of −543 mb (Stone, IAEA, INDC(NDS)-0833, 2021).", "The isomer shift is against InSb, from the density at the nucleus by a straight line that is fitted to the measured shifts of 16 sites. In our tests that line put InSb itself at +0.47 mm/s, and not at zero. How well it ranks similar crystals hasn't been tested.", "Spin–orbit coupling is left out, which can move the gradients at and beside Sb. In our tests it moved some heavy elements' by next to nothing, and Bi's in Bi₂Se₃ by over half.", "The remaining notes are on the crystal's structure and ground state.", "The gap in r²SCAN+rVV10 is typically 20 to 30% too narrow, by our tests."], "values": {"sites": {"Sb": {"isomer_shift_mm_per_s": -7.48, "quadrupole_coupling_mm_per_s": 5.89, "Vzz_1e21_V_per_m2": -13.4, "asymmetry": 0.02, "Vzz_axis": "along b (towards a neighbouring Se)"}}}, "structure": {"cell": {"a": 4.199, "b": 18.597, "c": 13.451}, "sites": [["Ba", "4a", 0, 0.1157, 0], ["Ba", "4a", 0, 0.1297, 0.3587], ["Al", "4a", 0, 0.4472, 0.2663], ["Sb", "4a", 0, 0.2039, 0.6548], ["Se", "4a", 0, 0.0251, 0.6747], ["Se", "4a", 0, 0.291, 0.0149], ["Se", "4a", 0, 0.3207, 0.3102], ["Se", "4a", 0, 0.3435, 0.6776], ["Se", "4a", 0, 0.494, 0.9211]], "relaxed_in": "r²SCAN+rVV10", "starting_structure": "a calculated one from the Alexandria database"}, "ground_state": {"method": "r²SCAN+rVV10", "program": "dft", "energy_above_hull_meV_per_atom": 13, "magnetic_order": "none"}, "notes_on_the_results": {"notes": ["By Löwdin's projections, Sb's valence shell holds 1.91 s and 2.37 p electrons, of which the p orbital along the axis of Vzz holds 0.83 electrons, and the two across it 0.77 each on average. These counts move charge from anions to cations, so they compare only between sites with like neighbours, and to about 0.03 electron. In our tests an imbalance of under 0.2 electron followed the gradient poorly. In a few test crystals an s electron was worth about −19 mm/s of shift, and a p electron +1."]}, "run_times": {"this_property": ["r²SCAN+rVV10 single point with electric field gradients (18 atoms, 80 k-points): 31 s on 16 vCPUs (AMD EPYC).", "r²SCAN+rVV10 single point (18 atoms, 80 k-points): 31 s on 16 vCPUs (AMD EPYC).", "Together these used 17 vCPU-minutes."]}}